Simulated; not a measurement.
{"formula": "GeSi", "space_group": "F-43m", "property": "a dopant's or impurity's charge states, levels and formation energy", "of": {"defect": "Y on Ge's site"}, "series": ["Guests on Ge's site in GeSi (F-43m)", "Y on Ge's site in different crystals"], "results": {"r²SCAN": {"method": {"name": "r²SCAN supercell at one k-point, searched from several starting structures in PBEsol, corrected for its size, and set against HSE06's band edges, with the energies of the states that are stable or nearly so from a larger supercell of 128 atoms at four k-points", "program": "VASP 6.6.1 for the supercells and the alignment of the band edges, and our DFT code for the host's permittivities, gap in HSE06 and competing phases, with our own scripts for the search, the relaxations and the size correction", "known_error": "As it's run here, 23 levels of single acceptors were 0.20 eV from measured ones on average, or 48% of their mean depth, and mostly too deep. It gave no value for 1 more, which may be the harder ones. The tests of the method as it's run here weren't blind: the calculation, and our rules for which values count, were refined after results on those cases had been seen, though nothing was fitted to them. With earlier builds and no larger supercell, a blind test missed our pass mark on 15 acceptors, whose depths were 0.20 eV from measured ones on average (75% of the mean depth), and mostly too large. Formation energies were checked only for 8 interstitial 3d metals in Si, and were 0.43 eV (16%) from measured ones on average, and mostly too low.", "formation_energies": "They are VASP's, all shifted by under 0.01 eV, which is our DFT code's difference from it on single points at a charge of −1, each with its own elements. That is because VASP's PAW files here are lighter."}, "values": {"host_band_gap_in_HSE06_eV": 1.09, "stable_charges": [1, 0, -1], "transition_levels": [{"charges": "+1/0", "above_valence_band_eV": null, "below_conduction_band_eV": null}, {"charges": "0/-1", "above_valence_band_eV": 0.32, "below_conduction_band_eV": 0.77}], "formation_energy_with_fermi_level_at_valence_band_top_eV": {"+1": null, "0": 4.42, "-1": 4.75}, "formation_energy_with_fermi_level_in_mid_gap_eV": 4.2, "growth_for_these_energies": {"favours_the_defect": "most", "chemical_potentials_from_elements_at_0_K_eV": {"Y": -2.07, "Ge": 0.0}, "in_equilibrium_with": ["the phases into which the crystal would decompose, in its place", "elemental Ge", "solid Y₃Ge₅ from the Materials Project"]}, "unpaired_electrons": {"+1": 0, "0": 1, "-1": 0}, "capture_of_a_carrier": {"check_of_the_relaxation_energy": {"method": "r²SCAN in VASP, on its own structures, corrected for each cell's size", "in_the_first_supercell_at_one_k_point_eV": 0.2, "in_128_atoms_with_four_k_points_eV": 0.21}, "charge_before": 0, "captures": "electron", "zero_phonon_line_eV": 0.77, "relaxation_energy_eV": 0.2, "mean_phonon_energy_meV": 22, "huang_rhys_factor": 9.4, "classical_barrier_to_nonradiative_capture_eV": 0.39, "emission_peak_if_radiative_eV": 0.56, "emission_width_at_300_K_eV": 0.25}}, "bader_charges": {"method": "Bader's partition of r²SCAN's density in our DFT code, on VASP's structures and spins, in units of e. They are usually much smaller than formal charges.", "by_the_cell's_charge": {"+1": {"guest": 1.65, "atom_that_it_replaces": -0.34, "nearest_neighbours": [{"element": "Ge", "count": 2, "mean_charge": -0.45, "in_the_perfect_crystal": -0.34}, {"element": "Si", "count": 4, "mean_charge": -0.01, "in_the_perfect_crystal": 0.34}]}, "0": {"guest": 1.65, "atom_that_it_replaces": -0.34, "nearest_neighbours": [{"element": "Ge", "count": 2, "mean_charge": -0.52, "in_the_perfect_crystal": -0.34}, {"element": "Si", "count": 4, "mean_charge": -0.02, "in_the_perfect_crystal": 0.34}]}, "−1": {"guest": 1.66, "atom_that_it_replaces": -0.34, "nearest_neighbours": [{"element": "Ge", "count": 3, "mean_charge": -0.57, "in_the_perfect_crystal": -0.34}, {"element": "Si", "count": 4, "mean_charge": -0.01, "in_the_perfect_crystal": 0.34}]}}}, "second_code": {"method": "Our DFT code repeated the stable states in r²SCAN as single points on VASP's structures and spins, with its own PAW files and its own energies of the elements. It then searched each for a lower electronic state, with the spin free and the atoms held. The structures, the band edges, any change in a larger supercell and any hydrogen-like estimate are taken from the first calculation, so those aren't checked.", "levels_above_valence_band": {"(0/−1)": {"VASP_eV": 0.32, "dft_eV": 0.33, "difference_as_percent_of_the_gap": 0.1}}, "formation_energy_from_the_elements_in_mid_gap": {"VASP_eV": 2.13, "dft_eV": 2.13, "difference_as_percent": 0.0}, "search_by_charge": {"+1": "It found no state more than 0.05 eV lower.", "0": "It found no state more than 0.05 eV lower.", "−1": "It found no state more than 0.05 eV lower."}}}, "HSE06": {"method": {"name": "HSE06 supercell at one k-point, with the atoms relaxed from where r²SCAN left them after a search in PBEsol, and corrected for its size, with r²SCAN's changes of energy in a larger supercell of 128 atoms at four k-points", "program": "Our DFT code, after the semilocal runs in VASP 6.6.1, with our own scripts for the search, the relaxations and the size correction", "known_error": "As it's run here, 22 levels of single acceptors were 0.12 eV from measured ones on average, or 29% of their mean depth. It gave no value for 2 more, which may be the harder ones. The tests of the method as it's run here weren't blind: the calculation, and our rules for which values count, were refined after results on those cases had been seen, though nothing was fitted to them."}, "values": {"host_band_gap_eV": 1.09, "stable_charges": [1, 0, -1], "transition_levels": [{"charges": "+1/0", "above_valence_band_eV": 0.17, "below_conduction_band_eV": 0.92}, {"charges": "0/-1", "above_valence_band_eV": 0.23, "below_conduction_band_eV": 0.86}]}}, "DD-RSH-CAM": {"method": {"name": "DD-RSH-CAM supercell at one k-point, with the atoms relaxed from where r²SCAN left them after a search in PBEsol, and corrected for its size, with r²SCAN's changes of energy in a larger supercell of 128 atoms at four k-points", "program": "Our DFT code, after the semilocal runs in VASP 6.6.1, with our own scripts for the search, the relaxations and the size correction", "known_error": "As it's run here, 20 levels of single acceptors were 0.53 eV from measured ones on average, or 122% of their mean depth, and mostly too deep. We count that as a miss. It gave no value for 4 more, which may be the harder ones. The tests of the method as it's run here weren't blind: the calculation, and our rules for which values count, were refined after results on those cases had been seen, though nothing was fitted to them."}, "values": {"host_band_gap_eV": 1.01, "stable_charges": [1, 0, -1], "transition_levels": [{"charges": "+1/0", "above_valence_band_eV": 0.17, "below_conduction_band_eV": 0.84}, {"charges": "0/-1", "above_valence_band_eV": 0.22, "below_conduction_band_eV": 0.79}], "capture_of_a_carrier": {"check_of_the_relaxation_energy": {"method": "r²SCAN in VASP, on its own structures, corrected for each cell's size", "in_the_first_supercell_at_one_k_point_eV": 0.2, "in_128_atoms_with_four_k_points_eV": 0.21}, "charge_before": 0, "captures": "electron", "zero_phonon_line_eV": 0.79, "relaxation_energy_eV": 0.25, "mean_phonon_energy_meV": 21, "huang_rhys_factor": 11.6, "classical_barrier_to_nonradiative_capture_eV": 0.3, "emission_peak_if_radiative_eV": 0.54, "emission_width_at_300_K_eV": 0.27}}}}, "formation_energy_from_the_elements_in_mid_gap": {"about": "The guest comes from its element at 0 K, and any atom that it replaces returns to its own, so no compound limits their chemical potentials. The Fermi level is in the middle of HSE06's gap, and each method has its own lowest charge there. The elements have r²SCAN's structures and magnetic orders in each method, but for weak moments and moves worth under 0.05 eV, and any change that r²SCAN found in a larger supercell is added in each. Unless it's noted otherwise, the r²SCAN and rev-vdW-DF2 values are VASP's, shifted by our DFT code's difference from it on single points in r²SCAN. The HSE06 value comes from the same code and supercells as its levels, with no dispersion forces. The rev-vdW-DF2 value comes from single points in VASP on r²SCAN's structures and spins, at each charge within 0.5 eV of the lowest in r²SCAN. HSE06's and rev-vdW-DF2's formation energies haven't been checked against measurements. HSE06's value rests on elemental Y, and a hybrid is poorly suited to a metal with partly filled d bands.", "r²SCAN": {"program": "VASP, shifted towards our DFT code", "charge": -1, "energy_eV": 2.13}, "HSE06": {"program": "our DFT code", "charge": -1, "energy_eV": 2.13, "by_charge_with_fermi_level_at_valence_band_top_eV": {"+1": 2.27, "0": 2.44, "−1": 2.67}}, "rev-vdW-DF2": {"program": "VASP, shifted towards our DFT code", "charge": -1, "energy_eV": 1.71}, "agreement": {"on_the_sign": "they agree", "spread_eV": 0.42, "spread_as_percent_of_the_mean_size": 21}}, "explaining_quantities": {"about": "These are for the first supercell, and the charges that came out stable, except those whose energy is only an estimate. Each functional relaxes from the last one's structure, and stops once it's predicted to gain under 8 meV more (16 in r²SCAN, after its first step), so distances may be a few hundredths of an Å off its own minimum, or still the last one's. One k-point can split bonds that should be equal, by as much as 6% for a soft centre in a narrow gap, and so a splitting of that size doesn't show a real distortion. A guest's move off its site may be false too. Orbitals are Kohn–Sham ones at the supercell's one k-point, which misses the band edges, and count from that functional's own valence-band top with no correction for the cell's charge, so they aren't transition levels. The nearest atoms needn't all be bonded.", "host_band_edges_on_r²SCAN's_structure_with_the_mean_potentials_aligned": {"r²SCAN": {"valence_band_top_eV": 0.0, "conduction_band_bottom_eV": 0.78}, "HSE06": {"valence_band_top_eV": -0.21, "conduction_band_bottom_eV": 0.89}}, "host_static_permittivity_in_r²SCAN_principal_values": [13.0, 13.0, 13.0], "r²SCAN": {"moments_and_shares": "within VASP's atomic spheres", "nearest_atoms_of_the_replaced_atom_Å": {"Si": [2.4, 2.4, 2.41, 2.4]}, "by_charge": {"+1": {"is_settled": false, "nearest_atoms_Å": {"Si": [2.71, 2.82, 2.88, 2.89], "Ge": [3.23, 3.24]}, "guest_off_its_site_Å": 1.14, "largest_move_of_a_host_atom_Å": 1.11, "the_cell's_moment_μB": 0, "highest_filled_orbital": {"eV": -0.39, "percent_on_the_guest": 3}, "lowest_empty_orbital": {"eV": 0.51, "percent_on_the_guest": 14}}, "0": {"nearest_atoms_Å": {"Si": [2.72, 2.84, 2.86, 2.86], "Ge": [3.19, 3.19]}, "guest_off_its_site_Å": 1.09, "largest_move_of_a_host_atom_Å": 1.31, "the_cell's_moment_μB": 1, "moment_on_the_guest_μB": 0.08, "highest_filled_orbital": {"eV": 0.13, "percent_on_the_guest": 14}, "lowest_empty_orbital": {"eV": 0.45, "percent_on_the_guest": 14}}, "-1": {"nearest_atoms_Å": {"Si": [2.73, 2.83, 2.84, 2.92], "Ge": [3.12, 3.14, 3.31]}, "guest_off_its_site_Å": 1.07, "largest_move_of_a_host_atom_Å": 1.54, "the_cell's_moment_μB": 0, "highest_filled_orbital": {"eV": 0.01, "percent_on_the_guest": 12}, "lowest_empty_orbital": {"eV": 1.09, "percent_on_the_guest": 27}}}}, "HSE06": {"moments_and_shares": "Hirshfeld's and Voronoi's, in our DFT code", "nearest_atoms_of_the_replaced_atom_Å": {"Si": [2.4, 2.4, 2.41, 2.4]}, "by_charge": {"+1": {"nearest_atoms_Å": {"Si": [2.7, 2.8, 2.88, 2.88], "Ge": [3.23, 3.25]}, "guest_off_its_site_Å": 1.14, "largest_move_of_a_host_atom_Å": 1.1, "the_cell's_moment_μB": 0, "highest_filled_orbital": {"eV": -0.46, "percent_on_the_guest": 2}, "lowest_empty_orbital": {"eV": 0.85, "percent_on_the_guest": 6}}, "0": {"nearest_atoms_Å": {"Si": [2.71, 2.82, 2.85, 2.86], "Ge": [3.19, 3.19]}, "guest_off_its_site_Å": 1.09, "largest_move_of_a_host_atom_Å": 1.29, "the_cell's_moment_μB": 1, "moment_on_the_guest_μB": 0.07, "highest_filled_orbital": {"eV": 0.16, "percent_on_the_guest": 6}, "lowest_empty_orbital": {"eV": 0.75, "percent_on_the_guest": 6}}, "-1": {"nearest_atoms_Å": {"Si": [2.74, 2.82, 2.84, 2.9], "Ge": [3.12, 3.14, 3.3]}, "guest_off_its_site_Å": 1.08, "largest_move_of_a_host_atom_Å": 1.53, "the_cell's_moment_μB": 0, "highest_filled_orbital": {"eV": 0.0, "percent_on_the_guest": 5}, "lowest_empty_orbital": {"eV": 1.44, "percent_on_the_guest": 16}}}}, "DD-RSH-CAM": {"moments_and_shares": "Hirshfeld's and Voronoi's, in our DFT code", "nearest_atoms_of_the_replaced_atom_Å": {"Si": [2.4, 2.4, 2.41, 2.4]}, "by_charge": {"+1": {"nearest_atoms_Å": {"Si": [2.71, 2.8, 2.87, 2.88], "Ge": [3.22, 3.23, 3.38]}, "guest_off_its_site_Å": 1.16, "largest_move_of_a_host_atom_Å": 1.1, "the_cell's_moment_μB": 0, "highest_filled_orbital": {"eV": -0.43, "percent_on_the_guest": 1}, "lowest_empty_orbital": {"eV": 0.84, "percent_on_the_guest": 6}}, "0": {"nearest_atoms_Å": {"Si": [2.71, 2.82, 2.85, 2.85], "Ge": [3.17, 3.17]}, "guest_off_its_site_Å": 1.12, "largest_move_of_a_host_atom_Å": 1.3, "the_cell's_moment_μB": 1, "moment_on_the_guest_μB": 0.07, "highest_filled_orbital": {"eV": 0.15, "percent_on_the_guest": 6}, "lowest_empty_orbital": {"eV": 0.73, "percent_on_the_guest": 6}}, "-1": {"nearest_atoms_Å": {"Si": [2.73, 2.82, 2.83, 2.89], "Ge": [3.1, 3.12, 3.29]}, "guest_off_its_site_Å": 1.1, "largest_move_of_a_host_atom_Å": 1.54, "the_cell's_moment_μB": 0, "highest_filled_orbital": {"eV": -0.02, "percent_on_the_guest": 5}, "lowest_empty_orbital": {"eV": 1.34, "percent_on_the_guest": 16}}}}}, "structure": {"host": {"relaxed_in": "r²SCAN", "relaxed_by": "our DFT code", "cell": {"a": 5.547}, "sites": [["Ge", "4a", 0, 0, 0], ["Si", "4c", 0.25, 0.25, 0.25]], "starting_structure": "a calculated one from the Materials Project"}, "defect_in_r²SCAN": {"supercell_vectors_Å": [[-8.32, 0.0, 8.32], [0.0, 8.32, 8.32], [-8.32, 8.32, 0.0]], "the_16_nearest_atoms_from_the_guest_by_charge_Å": {"+1, not settled": [["Si", 1.92, -0.25, -1.89], ["Si", -1.92, -0.68, 1.95], ["Si", -1.05, 2.31, -1.36], ["Si", 1.38, 2.29, 1.07], ["Ge", -2.74, -1.7, -0.12], ["Ge", 0.15, -1.7, 2.76], ["Ge", 0.23, -1.62, -2.98], ["Ge", 3.0, -1.62, -0.2], ["Si", -1.15, -2.94, -1.5], ["Si", 1.52, -2.95, 1.18], ["Ge", -2.57, 1.47, 2.58], ["Ge", -2.55, 1.16, -2.9], ["Ge", 2.92, 1.16, 2.57], ["Si", -3.99, -0.23, -1.57], ["Si", 1.59, -0.23, 4.01], ["Ge", 0.18, -4.42, -0.16]], "0": [["Si", 1.9, -0.34, -1.91], ["Si", -1.87, -1.04, 1.87], ["Si", 1.51, 2.23, 0.95], ["Si", -0.95, 2.23, -1.51], ["Ge", -2.57, -1.86, -0.33], ["Ge", 0.32, -1.86, 2.58], ["Ge", 3.1, -1.74, -0.35], ["Ge", -2.38, 1.23, 2.38], ["Ge", 0.35, -1.75, -3.11], ["Si", 1.69, -3.12, 1.04], ["Si", -1.03, -3.13, -1.7], ["Ge", 3.04, 1.05, 2.43], ["Ge", -2.43, 1.05, -3.04], ["Si", 1.71, -0.36, 3.85], ["Si", -3.85, -0.36, -1.71], ["Ge", 0.37, 3.77, 2.41]], "-1": [["Si", 1.86, -0.46, -1.94], ["Si", 1.67, 2.14, 0.77], ["Si", -0.83, 2.12, -1.7], ["Si", -1.84, -1.44, 1.76], ["Ge", 0.49, -2.02, 2.33], ["Ge", -2.35, -2.0, -0.57], ["Ge", -2.27, 0.93, 2.22], ["Ge", 3.22, -1.91, -0.56], ["Ge", 0.5, -1.92, -3.3], ["Si", 1.86, -3.32, 0.84], ["Si", -0.89, -3.32, -1.93], ["Ge", 3.17, 0.9, 2.23], ["Ge", -2.29, 0.9, -3.23], ["Si", 1.84, -0.53, 3.65], ["Si", -3.71, -0.53, -1.91], ["Ge", 0.49, 3.61, 2.25]]}}}, "notes": {"on all the methods": ["Charges from +1 to −1 were calculated, in a supercell of 54 atoms whose images lie 11.8 Å apart. There, at one mean-value k-point, away from Γ, VASP relaxed 50 defect structures with PBEsol, and then, with r²SCAN, the best at each charge that the defect held. A relaxation stops, often at its first step in the second functional, once it is predicted to gain under 4 meV more in the first or 8 meV in the second (16 after its first step), and that gain is counted. One that runs out of steps may have up to 50 meV left. The size correction (after Kumagai and Oba) uses a static permittivity of 13.0. Of the structures in PBEsol, 36 began from random distortions, at charges of +1, 0 and −1, and one of these came to no usable end. Where PBEsol left other forms near the best there, the lowest few were relaxed in r²SCAN too. Last, three in PBEsol began from the best structure of a nearby charge. That stage found no clearly lower state that is counted. Since the first supercell's size can decide between close structures, three more of them, at a charge of 0, were relaxed in r²SCAN in a larger one too. No clearly lower state came of that.", "At a charge of +1 and 0 the larger supercell changed the energy by far more than is usual, so the two cells may have relaxed to different structures, and the energies and levels there are less sure.", "Only the nearest neighbours are listed, so longer bonds may be left out.", "Every value leaves out spin–orbit coupling, which in r²SCAN narrows the host's gap by 0.06 eV (7%).", "The host was relaxed with its symmetry kept. On a coarser k-mesh that both codes took, VASP's gap with the supercell's PAW files differs from our DFT code's in HSE06 by +0.009 eV (+0.9%), and in DD-RSH-CAM by +0.058 eV (+5.8%). The conduction-band bottom is set by our DFT code's gap, so depths below it from VASP's cells would change by as much against VASP's own.", "DD-RSH-CAM's share of exact exchange comes from the electronic permittivity in r²SCAN, and wasn't made self-consistent. Fitted to the screening in the random-phase approximation on r²SCAN's bands, its inverse range is 1.22 Å⁻¹.", "The search can still miss a lower structure. In 91 settled defects of a random sample, twelve further random starting structures at each charge that they held lowered the least energy at some Fermi level by over 0.1 eV in 11, in r²SCAN's first supercell. The median of those falls was 0.4 eV (17% of the gap), and the largest 1.9 eV. Counting unstable charges too, 27 of 424 states fell by over 0.1 eV. This record's values include no such further random structures.", "To scale any error here, 0.1 eV is 9.1% of this crystal's gap in HSE06. The tests and other runs of ours that the methods' notes cite mostly used earlier builds of the programs."], "on r²SCAN": ["Aligned by the mean electrostatic potential, HSE06's valence-band top lies 0.21 eV below r²SCAN's, and its conduction-band bottom 0.11 eV above r²SCAN's, whose gap is 0.78 eV with the supercell's settings. Unless it is said below, a deep level stays put while those edges move, so its depth changes by that edge's shift.", "With r²SCAN, VASP also relaxed the states that are stable or nearly so in a larger supercell, of 128 atoms whose images lie 15.7 Å apart, and corrected them likewise. That changed their energies by +0.90 eV at +1, +0.68 eV at 0 and +0.45 eV at −1. In that cell they and the perfect crystal were last relaxed with four k-points in place of one, which by itself changed their energies by up to 0.42 eV. The results include those changes, while the structures and the relaxation that follows a capture are the first cell's. Any other charge takes the change of the nearest one that was repeated. Counting from the valence-band top, the first cell alone gave (+1/0) at 0.43 eV; (0/−1) at 0.55 eV. Not all of that is settled. A still larger cell might move (+1/0), (0/−1) and the formation energy by up to as much again, either way.", "At a charge of −1, it has 4 Si at 2.73 to 2.92 Å and 3 Ge at 3.12 to 3.31 Å, where Ge had 4 Si at 2.40 Å, and lies 1.1 Å off the site, and one Si atom has moved 1.5 Å away from the defect's site. At a charge of 0, with one unpaired electron and 58% of the atoms' spin on one Y, two Si and two Ge, it has 4 Si at 2.72 to 2.86 Å and 2 Ge at 3.19 Å, where Ge had 4 Si at 2.40 Å, and lies 1.1 Å off the site, and one Si atom has moved 1.3 Å away from the defect's site. At a charge of +1, it has 4 Si at 2.71 to 2.89 Å and 2 Ge at 3.23 Å, where Ge had 4 Si at 2.40 Å, and lies 1.1 Å off the site, and one Si atom has moved 1.1 Å away from the defect's site.", "These energies put the crystal 14 meV per atom above its competing phases of other formulas, which is within the functional's error, so it is taken as level with them, which narrows the chemical potentials' range or fixes them.", "At a charge of 0 the defect can capture an electron from the conduction-band bottom, which frees 0.77 eV. The atoms then move, by 4.3 amu^½ Å in mass-weighted distance, and give 0.20 eV to phonons, so the emission peaks at 0.56 eV. By the forces that set off that motion, the phonons' mean energy is 22 meV, and so the Huang–Rhys factor is 9.4. That makes the band 0.16 eV wide at half its height in the cold, and 0.25 eV at 300 K. The two states' parabolas cross 0.39 eV up, which is the classical barrier to capture without light. Any error in HSE06's gap passes into these energies. Stiff modes rule the phonons' mean energy, so the Huang–Rhys factor is a lower bound. In our tests of an earlier version of this method in GaN, emission peaks were 0.15 to 0.9 eV too low, or 4 to 26% of its gap.", "These numbers aren't settled, and are only for information. With the Fermi level at the valence-band top, the formation energy came out at 4.21 eV at a charge of +1. Counted from the valence-band top, the runs put the level (+1/0) at 0.21 eV.", "The supercell's shape and volume were held, and the strain around this Y reaches its images, so the formation energies may be too high or too low.", "The energy at a charge of +1 and the levels beside it aren't settled, since they turn on whether one of its orbitals shifts with a band edge from r²SCAN to HSE06. Where Y has a partly filled d shell, its levels are less sure, since r²SCAN misplaces such a shell.", "The chemical potentials rest on energies at 0 K in r²SCAN, by our DFT code, of the elements, the host and any competing phases, each relaxed within its symmetry and searched for lower magnetic states in small cells. Those phases were picked from lists of known and predicted crystals by earlier calculations and learned potentials' estimates, so one may have been missed. Unmeasured cells that seem to be only the host with a little of the guest weren't counted."], "on HSE06": ["Our DFT code then relaxed the perfect cell and three of the defect's structures in HSE06, on the same lattice. The perfect cell's atoms hardly moved. The valence-band top is the perfect cell's highest level, moved by HSE06's step from its k-point to the true top, and the gap of 1.1 eV is HSE06's by our DFT code.", "At each structure's end our DFT code searched for a lower electronic state, with the net spin free. The atoms were held in that search, so it can miss a state that is lower only once they have moved. For the states that count it found none more than 0.03 eV lower.", "With r²SCAN, VASP also relaxed the states that are stable or nearly so in a larger supercell, of 128 atoms whose images lie 15.7 Å apart, and corrected them likewise. That changed their energies by +0.90 eV at +1, +0.68 eV at 0 and +0.45 eV at −1. In that cell they and the perfect crystal were last relaxed with four k-points in place of one, which by itself changed their energies by up to 0.42 eV. HSE06 wasn't run in that cell, and its energies at those charges are given the same changes. A still larger cell might move a level by up to as much again, either way. Any other charge takes the change of the nearest one that was repeated.", "As the Fermi level rises through the gap, the defect's charge goes from +1 to 0, then −1. (+1/0) lies 0.17 eV above the valence-band top and 0.92 eV below the conduction-band bottom. (0/−1) lies 0.23 eV above the valence-band top and 0.86 eV below the conduction-band bottom.", "Counting from the valence-band top, the study from r²SCAN's energies, in the same gap, has (+1/0) at 0.21 eV; (0/−1) at 0.32 eV. Not all of that study's levels are settled.", "At a charge of −1, it has 4 Si at 2.74 to 2.90 Å and 3 Ge at 3.12 to 3.30 Å, where Ge had 4 Si at 2.40 Å, and lies 1.1 Å off the site, and one Si atom has moved 1.5 Å away from the defect's site. At a charge of 0, with one unpaired electron and 48% of the atoms' spin on two Si, one Y and two Ge, it has 4 Si at 2.71 to 2.86 Å and 2 Ge at 3.19 Å, where Ge had 4 Si at 2.40 Å, and lies 1.1 Å off the site, and one Si atom has moved 1.3 Å away from the defect's site. At a charge of +1, it has 4 Si at 2.70 to 2.88 Å and 2 Ge at 3.24 Å, where Ge had 4 Si at 2.40 Å, and lies 1.1 Å off the site, and one Si atom has moved 1.1 Å away from the defect's site.", "The defect's own relaxation in HSE06 gained 0.01 eV at +1, 0.01 eV at 0 and 0.01 eV at −1.", "At a charge of 0 the defect can capture an electron from the conduction-band bottom, which frees 0.86 eV. The atoms then move, by 4.4 amu^½ Å in mass-weighted distance, and give 0.26 eV to phonons, so the emission peaks at 0.60 eV. By the forces that set off that motion, the phonons' mean energy is 22 meV, and so the Huang–Rhys factor is 12. That makes the band 0.18 eV wide at half its height in the cold, and 0.28 eV at 300 K. The two states' parabolas cross 0.34 eV up, which is the classical barrier to capture without light. Any error in HSE06's gap passes into these energies. Stiff modes rule the phonons' mean energy, so the Huang–Rhys factor is a lower bound. This hybrid's light, as it's calculated here, wasn't checked against measurement.", "The charge 0 is stable by only 0.03 eV, which is within this method's error, so it may not be stable at all."], "on DD-RSH-CAM": ["Our DFT code then relaxed the perfect cell and three of the defect's structures in DD-RSH-CAM, on the same lattice. The perfect cell's atoms hardly moved. The valence-band top is the perfect cell's highest level, moved by DD-RSH-CAM's step from its k-point to the true top, and the gap of 1.0 eV is DD-RSH-CAM's by our DFT code. DD-RSH-CAM's share of exact exchange falls from 100% at short range to 8% at long range, which is the inverse of the crystal's electronic permittivity, and is half way between at 0.4 Å.", "At each structure's end our DFT code searched for a lower electronic state, with the net spin free. The atoms were held in that search, so it can miss a state that is lower only once they have moved. For the states that count it found none more than 0.03 eV lower.", "With r²SCAN, VASP also relaxed the states that are stable or nearly so in a larger supercell, of 128 atoms whose images lie 15.7 Å apart, and corrected them likewise. That changed their energies by +0.90 eV at +1, +0.68 eV at 0 and +0.45 eV at −1. In that cell they and the perfect crystal were last relaxed with four k-points in place of one, which by itself changed their energies by up to 0.42 eV. DD-RSH-CAM wasn't run in that cell, and its energies at those charges are given the same changes. A still larger cell might move a level by up to as much again, either way. Any other charge takes the change of the nearest one that was repeated.", "As the Fermi level rises through the gap, the defect's charge goes from +1 to 0, then −1. (+1/0) lies 0.17 eV above the valence-band top and 0.84 eV below the conduction-band bottom. (0/−1) lies 0.22 eV above the valence-band top and 0.79 eV below the conduction-band bottom.", "Counting from the valence-band top, the study from r²SCAN's energies, in HSE06's gap of 1.1 eV, has (+1/0) at 0.21 eV; (0/−1) at 0.32 eV. That puts (+1/0) 0.88 eV and (0/−1) 0.77 eV below HSE06's conduction-band bottom. Not all of that study's levels are settled.", "At a charge of −1, it has 4 Si at 2.73 to 2.89 Å and 3 Ge at 3.10 to 3.29 Å, where Ge had 4 Si at 2.40 Å, and lies 1.1 Å off the site, and one Si atom has moved 1.5 Å away from the defect's site. At a charge of 0, with one unpaired electron and 46% of the atoms' spin on two Si, one Y and two Ge, it has 4 Si at 2.71 to 2.85 Å and 2 Ge at 3.17 Å, where Ge had 4 Si at 2.40 Å, and lies 1.1 Å off the site, and one Si atom has moved 1.3 Å away from the defect's site. At a charge of +1, it has 4 Si at 2.71 to 2.88 Å and 2 Ge at 3.23 Å, where Ge had 4 Si at 2.40 Å, and lies 1.2 Å off the site, and one Si atom has moved 1.1 Å away from the defect's site.", "The defect's own relaxation in DD-RSH-CAM gained 0.02 eV at +1, 0.02 eV at 0 and 0.01 eV at −1.", "At a charge of 0 the defect can capture an electron from the conduction-band bottom, which frees 0.79 eV. The atoms then move, by 4.5 amu^½ Å in mass-weighted distance, and give 0.25 eV to phonons, so the emission peaks at 0.54 eV. By the forces that set off that motion, the phonons' mean energy is 21 meV, and so the Huang–Rhys factor is 12. That makes the band 0.17 eV wide at half its height in the cold, and 0.27 eV at 300 K. The two states' parabolas cross 0.30 eV up, which is the classical barrier to capture without light. Any error in DD-RSH-CAM's gap passes into these energies. Stiff modes rule the phonons' mean energy, so the Huang–Rhys factor is a lower bound. This hybrid's light, as it's calculated here, wasn't checked against measurement.", "The charge 0 is stable by only 0.02 eV, which is within this method's error, so it may not be stable at all."]}, "run_times": ["HSE06 single point, with a search for lower states, in our DFT code (54 atoms): 113 s on 8 vCPUs (AMD EPYC).", "HSE06 relaxation, with a search for lower states, in our DFT code (54 atoms): 66 s on 8 vCPUs (AMD EPYC).", "HSE06 band edges of the host in our DFT code (2 atoms): 5 s on 16 vCPUs (AMD EPYC).", "HSE06 relaxation, with a search for lower states, in our DFT code, 3 runs (54 atoms): 20 to 24 s each on one H200.", "DD-RSH-CAM single point, with a search for lower states, in our DFT code (54 atoms): 104 s on 8 vCPUs (AMD EPYC).", "DD-RSH-CAM relaxation, with a search for lower states, in our DFT code (54 atoms): 64 s on 8 vCPUs (AMD EPYC).", "DD-RSH-CAM band edges of the host in our DFT code (2 atoms): 7 s on 16 vCPUs (AMD EPYC).", "DD-RSH-CAM relaxation, with a search for lower states, in our DFT code, 3 runs (54 atoms): 18 to 33 s each on one H200.", "HSE06 single point, with a search for lower states, in our DFT code (54 atoms): 12 s on one H100.", "DD-RSH-CAM single point, with a search for lower states, in our DFT code (54 atoms): 16 s on one H200.", "HSE06 single point of a reference in our DFT code, 2 runs (2 atoms): 16 to 20 s each on 8 vCPUs (AMD EPYC).", "r²SCAN single point, with a search for lower states, in our DFT code, 4 runs (54 atoms): 35 to 81 s each on 8 vCPUs (AMD EPYC).", "r²SCAN single point of a reference in our DFT code, 2 runs (2 atoms): 4 to 18 s each on 8 vCPUs (AMD EPYC, Intel Xeon)."]}